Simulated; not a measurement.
{"formula": "C18H8B2N4S4", "space_group": "P-1", "property": "relaxed structure and formation energy", "method": {"name": "r²SCAN+rVV10", "program": "dft", "known_error": "On molecular and organic crystals with hydrogen in our tests, none with a Hubbard U, it put 14 formation energies 0.1 eV per atom below their measured enthalpies, and made volumes 5% too small, on average. Its competing phases and elements may have used any of our builds. Put on one zero, their energies agreed within 0.13 meV per atom in nine of ten, but about one magnetic run in fifty ended in another state."}, "notes": ["The hull is built from a list of measured and predicted phases of these elements, in the same method. Most of those were relaxed by a learned potential and then loosely by DFT, which in a few left the potential's cell as it was.", "The formation energy leaves out zero-point energy, which matters with so much hydrogen.", "The cohesive energy is relative to free atoms, and not to free molecules.", "An organic compound can lie far above the hull and still keep, since its bonds change only over high barriers.", "The groups are judged by their atoms' distances, and leave out bonds to metals.", "A label such as C1 counts that element's sites, in the structure's order.", "Our list of phases has no other structure of this formula, so none was compared."], "caution": "Some of these results are doubtful; see the notes after them.", "values": {"formation_energy_eV_per_atom": 0.145, "energy_above_hull_meV_per_atom": 424, "cohesive_energy_eV_per_atom": 5.45, "band_gap_eV": 1.07, "gap_is_direct": false, "least_direct_gap_eV": 1.22, "density_g_per_cm3": 1.59, "volume_Å3_per_atom": 12.45, "magnetic_order": "none", "covalent_groups_of_non_metals_per_formula_unit": {"C12H8B2S4": 1, "C6N4": 1}, "dimensions_of_bonding": 0, "is_polar": false, "nearest_neighbours_Å": {"C–H": 1.08, "C–N": 1.16, "C–C": 1.38, "B–B": 1.66, "C–S": 1.74}, "neighbours": {"C1, C4, C6 and C9": "1 H at 1.08 Å and 2 C at 1.39 to 1.40 Å (C–C–C 120°)", "C2 and C5": "2 C at 1.40 to 1.41 Å (120° apart) and 1 S at 1.74 Å", "C3": "3 C (1 at 1.38 and 2 at 1.42 Å)", "C7 and C8": "1 N at 1.16 Å and 1 C at 1.42 Å (N–C–C 177 to 178°)", "H1, H2, H3 and H4": "1 C at 1.08 Å", "B": "1 B at 1.66 Å and 2 S at 1.79 Å", "N1 and N2": "1 C at 1.16 Å", "S1 and S2": "1 C at 1.74 Å and 1 B at 1.79 Å (C–S–B 97°)"}, "lowest_mixture_of_other_formulas": [{"formula": "C", "share_of_atoms": 0.5}, {"formula": "(NH4)2S5", "space_group": "P2_1/c", "share_of_atoms": 0.312, "formation_energy_eV_per_atom": -0.3, "structure_is_from": "the Materials Project"}, {"formula": "BN", "space_group": "P6_3/mmc", "share_of_atoms": 0.111, "formation_energy_eV_per_atom": -1.409, "structure_is_from": "the Materials Project"}, {"formula": "(NH4)2S", "space_group": "Fm-3m", "share_of_atoms": 0.076, "formation_energy_eV_per_atom": -0.377, "structure_is_from": "OQMD"}], "energy_above_that_mixture_meV_per_atom": 424}, "measured": ["Measured at 173 K: a = 6.861 Å, b = 7.172 Å, c = 10.862 Å, α = 80.80°, β = 79.61° and γ = 64.00° (Marder et al., Journal of the Chemical Society, Dalton Transactions, 1999; COD 7702379). The relaxed volume is 4.8% smaller. In the measured cell, the relaxed fractional coordinates put every atom but H within 0.06 Å of its measured place, and every H within 0.20 Å. A measured place of H is often rough, above all where it was found with X-rays, which hardly see H and put it too near the atom that it is bonded to.", "Measured: volume 13.07 Å³/atom (173 K, diffraction)."], "structure": {"cell": {"a": 6.769, "b": 7.12, "c": 10.568, "alpha": 80.98, "beta": 79.33, "gamma": 63.98}, "sites": [["C", "2i", 0.0079, 0.2767, 0.2275], ["C", "2i", 0.0536, 0.9397, 0.337], ["C", "2i", 0.113, 0.9552, 0.002], ["C", "2i", 0.145, 0.079, 0.2782], ["C", "2i", 0.1744, 0.0023, 0.6591], ["C", "2i", 0.2185, 0.665, 0.7672], ["C", "2i", 0.2201, 0.7486, 0.0592], ["C", "2i", 0.2394, 0.07, 0.9486], ["C", "2i", 0.31, 0.8044, 0.7121], ["H", "2i", 0.0788, 0.3851, 0.183], ["H", "2i", 0.3217, 0.0311, 0.2732], ["H", "2i", 0.3244, 0.5108, 0.8069], ["H", "2i", 0.4862, 0.7578, 0.7092], ["B", "2i", 0.0134, 0.3861, 0.5408], ["N", "2i", 0.3, 0.5794, 0.1072], ["N", "2i", 0.3379, 0.1677, 0.9043], ["S", "2i", 0.2097, 0.6917, 0.408], ["S", "2i", 0.2718, 0.1886, 0.5865]], "relaxed_in": "r²SCAN+rVV10", "before_relaxation": {"source": "a measured one from the Crystallography Open Database", "space_group": "P-1", "cell": {"a": 6.861, "b": 7.172, "c": 10.862, "alpha": 80.8, "beta": 79.61, "gamma": 64}, "sites": [["C", "2i", 0.0086, 0.2713, 0.2324], ["C", "2i", 0.0527, 0.9376, 0.3395], ["C", "2i", 0.1095, 0.9563, 0.0017], ["C", "2i", 0.1438, 0.0751, 0.283], ["C", "2i", 0.1712, 0.0043, 0.6569], ["C", "2i", 0.2149, 0.6699, 0.7633], ["C", "2i", 0.218, 0.7472, 0.0585], ["C", "2i", 0.2353, 0.0724, 0.9498], ["C", "2i", 0.3056, 0.8067, 0.7091], ["H", "2i", 0.0692, 0.3662, 0.1944], ["H", "2i", 0.2962, 0.0352, 0.2791], ["H", "2i", 0.3054, 0.535, 0.7977], ["H", "2i", 0.4575, 0.7672, 0.7074], ["B", "2i", 0.0137, 0.3854, 0.5403], ["N", "2i", 0.2988, 0.5802, 0.1033], ["N", "2i", 0.3334, 0.1669, 0.908], ["S", "2i", 0.2069, 0.6895, 0.4103], ["S", "2i", 0.2687, 0.1896, 0.585]]}}, "notes_on_the_results": {"notes": ["DFT reaches this structure both by itself and after a learned potential has taken the relaxation's first steps. No distortion of lower symmetry was looked for, except any that an order of spins or orbitals brings, so the crystal may be unstable against one.", "The strongest bonds, judged by their lengths, form separate C₁₂H₈B₂S₄ and C₆N₄ groups, and the shortest contact between those is H–N at 2.41 Å. Between atoms other than H it is N–N at 3.10 Å.", "The formation energy is relative to graphite, H₂ molecules, α-rhombohedral B, N₂ molecules and orthorhombic S₈.", "No moments survive from a start with parallel spins.", "The band gap is indirect, from a point near k = (−0.11, 0.06, 0.42) to the zone-boundary point k = (0.5, 0.5, 0). The least direct gap lies at a point near k = (−0.1, 0.13, 0.15). Here k is in the reciprocal axes of the conventional cell.", "In our tests on crystals of molecules, so narrow a gap in r²SCAN+rVV10 was typically 25 to 40% narrower than HSE06's, which may itself be too narrow."]}, "run_times": {"relaxation_and_ground_state": ["The learned potential PET-MAD, first guess at the structure, which DFT may not use (36 atoms): 22 s on 4 vCPUs (AMD EPYC).", "r²SCAN+rVV10 single point, 2 runs (36 atoms, spin-polarised): 8 s (18 k-points) and 11 s (24 k-points) on 16 vCPUs (AMD EPYC).", "r²SCAN+rVV10 relaxation, 5 runs (36 atoms): from 10 s (18 k-points, 7 steps) to 26 s (40 k-points, 12 steps) on 16 vCPUs (AMD EPYC), summing to 81 s.", "r²SCAN+rVV10 single point with band energies, 3 runs (36 atoms, 24 k-points): from 6 s (bands at 15 k-points) to 13 s (bands at 87 k-points) on 16 vCPUs (AMD EPYC), summing to 30 s.", "Together these used 36 vCPU-minutes."]}}